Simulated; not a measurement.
{"material": "amorphous SiO₂", "defect": "interstitial Ca", "method": "These results are calculated by density functional theory, in the hybrid HSE06 unless a key names another functional. The film is modelled by 6 periodic cells, with no surface, which were chosen from 12 for a low energy, a wide gap and few dangling bonds. First the learned potential PET-MAD-S 1.6 quenched them from the melt at about 80 K/ps, with springs to keep hot anions from pairing. r²SCAN then aged each by keeping whichever of over 100 local disturbances lowered it, and r²SCAN+rVV10 relaxed it to zero stress. Plain r²SCAN then relaxed its atoms once more. Each site is a random hollow of a cell. The film only relaxes about the defect, and isn't melted or annealed with it, so an impurity that was there during growth may be bonded otherwise. The search can move the defect by a bond or more, and to another place at each charge. Our plane-wave PAW DFT code relaxed each charge at fixed volume and spin, first in r²SCAN (500 eV) from distorted starts and from the neighbouring charges' structures, and then in HSE06 (450 eV) from the best of those, at the k-point (¼, ¼, ¼), with Γ too for the band edges. Spin–orbit coupling and zero-point motion are left out. Charged cells have Kumagai and Oba's correction, and vertical levels that of Gake et al., both in our own code, with the film's dielectric constants from perturbation theory in r²SCAN, at Γ in one to three of its cells. A carrier that is trapped away from the defect gets a point charge of its own, even in a neutral cell. Where such a neutral has one pair and no spin, the defect's point charge is shifted by the dipole of the ions' moves. With a distant carrier the correction is rough, and can be off by more than the error stated below.", "known_error": "In our tests, mostly on vacancies, H and main-group guests in oxides and nitrides, a site's thermodynamic level in HSE06 moved by 0.05 eV in VASP at the same structures (root mean square), by 0.2 in a cell four times as large, and by 0.2 with 60% more starts, which moved a mean of six sites by 0.1. Most hardly moved, and a few by 1 eV or more. Those starts moved HSE06's vertical levels by 0.4 eV, and formation energies in both HSE06 and r²SCAN by 0.2, apart from two sites in Si₃N₄. Where we compared them, HSE06's gaps of such cells lay from about 1.5 eV under measured ones (SiO₂ and AlN) to about 1 over (Nb₂O₅), so whether a level near an edge is in a real film's gap isn't settled.", "check_against_measurements": "In HSE06, eleven vertical levels in amorphous oxides were 0.9 eV from measured absorption, photoemission and detrapping energies (root mean square), which misses our bar of 0.6, though an absorption also has the attraction that these leave out. The error in a change was 1.2 eV, against 2.1 for predicting none. HSE06's thermodynamic levels in two silicate glasses failed against redox potentials in melts: under 80% of pairs were in order, and changes were worse than predicting none. A melt compensates each charge and these cells don't, and the errors follow the defect's charge, by about 1 eV for each unit.", "warnings": ["Some of these results are doubtful; see the notes after them."], "definitions": "A level is the Fermi level at which two relaxed charges are equal in energy, whatever barrier lies between them. A vertical level keeps the atoms of its first charge, and has no attraction between electron and hole. Each method's edges are its own highest filled and lowest empty levels of the same cell with nothing added. They can be tail states, and they and the film's own traps can lie on the miscoordinated atoms that a fast quench leaves. U is the level at which a charge gains an electron less that at which it loses one. It is given only at sites where every carrier is on or beside the defect, and the spin on the Ca changes in both steps with no bond between anions made or broken, so its mean needn't be the difference of the mean levels. A carrier counts as spread if under about half of it lies in a sphere of 15 atoms' volume. So small a cell can't hold a shallow, hydrogen-like state. A state with no unpaired electron is spin-restricted. Each method has its own state of each charge, which is the lowest that it found before any correction, except that one with a spread carrier has to be 0.7 eV lower to count, and one with a carrier trapped elsewhere 0.5 eV. Charges that weren't tried can be lower, as the film itself can trap further carriers. A bond is any contact within 0.45 Å of the covalent radii's sum that no third atom bridges at over 80°. But two cations, or two anions, that have two N or O neighbours in common count as bonded only if they share a filled orbital near the gap. Formation energies have the Fermi level at the method's own valence edge, and exchange atoms with fcc Ca. They leave out what the glass itself gained, where undoing the defect shows a gain. If the Ca held all the change, its formal valence would be the charge. An atom's spin or share is that in its Voronoi cell. Where a state lists contacts between the film's cations, two that have an N or O neighbour in common appear only if they share a filled orbital near the gap. A real bond can be missing from that list.", "charges_tried": ["+2", "+1", "0"], "site": "5 of 6", "place_angstrom": [0.07, 9.29, -0.21], "the_host_cells_atoms_by_number_of_bonds_in_r2scan": {"O": {"2": 72}, "Si": {"4": 36}}, "structure_before_relaxing_made_from_the_r2scan_host": {"lattice_angstrom": [[11.877, -0.06, -0.297], [-0.068, 11.385, -0.465], [-0.317, -0.476, 11.243]], "positions_angstrom": {"O1": [5.76, 6.25, 10.24], "O2": [6.48, -0.36, 7.38], "O3": [9.84, 4.15, 0.96], "O4": [4.8, 6.81, 7.69], "O5": [5.25, 3.54, -0.12], "O6": [11.4, 9.49, 7.95], "O7": [1.22, 1.02, 10.57], "O8": [0.94, 4.47, 8.99], "O9": [3.06, 2.71, 9.34], "O10": [4.76, 6.53, 3.7], "O11": [6.75, 5.13, 1.15], "O12": [8.39, 1.08, 6.36], "O13": [3.46, 5.29, 9.33], "O14": [11.2, 0.19, 5.59], "O15": [4.84, 10.05, 8.8], "O16": [8.43, 9.53, -0.23], "O17": [0.31, 7.93, 6.27], "O18": [10.52, 5.15, 7.31], "O19": [1.69, 4.62, 3.09], "O20": [1.73, 10.85, 5.32], "O21": [11.64, 9.66, 3.37], "O22": [7.74, 4.56, 10.16], "O23": [7.79, 10.16, 4.8], "O24": [3.38, 1.71, 6.04], "O25": [1.14, 8.69, 1.66], "O26": [3.09, -0.08, 7.99], "O27": [7.16, 10.96, 9.42], "O28": [11.54, 10.78, 1.01], "O29": [11.13, 3.67, 3.34], "O30": [5.88, 9.14, 3.41], "O31": [1.48, 3.14, 5.09], "O32": [8.21, 7.13, 0.59], "O33": [2.55, 6.49, 1.58], "O34": [5.38, 1.32, 9.15], "O35": [4.0, 4.14, 4.92], "O36": [0.9, 0.68, 3.74], "O37": [10.39, 8.42, 1.27], "O38": [9.08, 2.22, 2.79], "O39": [0.43, 2.06, 1.6], "O40": [10.5, 5.2, 9.89], "O41": [5.85, 4.47, 8.34], "O42": [8.43, 3.48, 5.41], "O43": [0.14, 6.98, 8.76], "O44": [8.76, 6.06, 5.4], "O45": [2.18, 11.55, 1.0], "O46": [9.72, 10.61, 9.69], "O47": [0.37, 5.49, 5.24], "O48": [2.37, 10.06, 9.78], "O49": [11.27, 2.87, 10.47], "O50": [2.61, 6.65, 6.09], "O51": [4.87, 4.12, 2.52], "O52": [2.78, 4.05, 7.15], "O53": [8.74, 4.79, 3.16], "O54": [9.83, 7.63, 7.18], "O55": [2.08, 3.88, 0.6], "O56": [8.58, 0.67, 0.89], "O57": [3.46, 8.61, 2.96], "O58": [8.94, 10.24, 7.17], "O59": [8.21, 9.15, 2.38], "O60": [2.93, 8.65, 7.65], "O61": [7.23, 0.16, 3.11], "O62": [4.5, 8.36, 5.51], "O63": [6.49, 4.88, 4.53], "O64": [12.04, 5.45, 0.88], "O65": [10.86, 0.6, 8.24], "O66": [10.53, 2.55, 6.63], "O67": [8.22, 3.13, 7.99], "O68": [8.02, 5.79, 7.86], "O69": [1.38, 7.4, 3.87], "O70": [1.12, 1.52, 7.31], "O71": [4.06, 1.26, -0.15], "O72": [6.72, 2.42, 1.75], "Si73": [2.38, 0.64, 6.76], "Si74": [1.17, 6.89, 5.38], "Si75": [8.08, 4.83, 4.62], "Si76": [5.0, 4.93, 3.92], "Si77": [8.91, 2.57, 6.63], "Si78": [0.38, 11.02, 4.43], "Si79": [1.68, 5.13, 1.58], "Si80": [2.34, -0.01, 11.17], "Si81": [4.96, 5.73, 8.9], "Si82": [11.41, 1.22, 6.86], "Si83": [0.97, 2.71, 0.21], "Si84": [2.16, 7.78, 2.51], "Si85": [0.64, 4.23, 4.26], "Si86": [2.52, 4.12, 8.73], "Si87": [3.27, 9.99, 8.44], "Si88": [7.87, 1.35, 2.16], "Si89": [11.62, 9.34, 1.76], "Si90": [11.41, 7.98, 7.39], "Si91": [5.91, 3.77, 1.33], "Si92": [10.19, 10.55, 8.15], "Si93": [8.62, 11.03, -0.79], "Si94": [7.47, 4.44, 8.57], "Si95": [5.99, -0.18, 8.91], "Si96": [4.7, 8.15, 3.91], "Si97": [9.28, 6.15, 6.92], "Si98": [3.75, 7.59, 6.74], "Si99": [-0.37, 5.43, 8.9], "Si100": [9.73, 3.69, 2.53], "Si101": [0.83, 0.6, 2.14], "Si102": [4.27, 1.99, 10.14], "Si103": [7.25, 6.03, -0.09], "Si104": [7.87, 10.96, 6.2], "Si105": [8.8, 8.56, 1.0], "Si106": [10.65, 4.21, 11.17], "Si107": [7.23, 10.04, 3.3], "Si108": [2.95, 3.27, 5.77], "Ca109": [0.07, 9.29, -0.21]}}, "gap_in_hse06_ev": 7.45, "gap_in_r2scan_ev": 6.3, "levels": [{"charges": "+2/+1", "above_valence_edge_in_hse06_ev": 5.5, "below_conduction_edge_in_hse06_ev": 1.95, "above_valence_edge_in_r2scan_ev": 4.5}, {"charges": "+1/0", "above_valence_edge_in_hse06_ev": 5.14, "below_conduction_edge_in_hse06_ev": 2.31, "above_valence_edge_in_r2scan_ev": 4.32, "notes_on_hse06": ["Here a carrier lies mainly on the film's atoms beyond the defect's first neighbours at charge 0, in a trap that the film has anyway or that the defect made."]}, {"charges": "+2/0", "above_valence_edge_in_hse06_ev": 5.32, "below_conduction_edge_in_hse06_ev": 2.13, "above_valence_edge_in_r2scan_ev": 4.41, "notes_on_hse06": ["Here a carrier lies mainly on the film's atoms beyond the defect's first neighbours at charge 0, in a trap that the film has anyway or that the defect made."]}], "vertical_levels": [{"from_charge": "+2", "to_charge": "+1", "above_valence_edge_in_hse06_ev": 6.32, "below_conduction_edge_in_hse06_ev": 1.13}, {"from_charge": "+1", "to_charge": "+2", "above_valence_edge_in_hse06_ev": 4.71, "below_conduction_edge_in_hse06_ev": 2.74}], "states_in_hse06": [{"charge": "+2", "unpaired_electrons": 0, "lowest_of_the_charges_tried_at_fermi_levels": "below 5.32 eV", "formation_energy_in_r2scan_ev": -8.22, "correction_included_in_hse06_ev": 2.12, "bonds_of_the_added_Ca": "O at 2.37, O at 2.40, O at 2.44, O at 2.46, O at 2.65 Å", "unpaired_electrons_tried_in_either_method": [0], "starts": {"HSE06": 1, "r²SCAN": 10}, "largest_force_ev_per_angstrom": 0.009, "relaxed_positions_of_atoms_that_moved_over_0.15_angstrom": {"O6": [11.36, 9.4, 8.11], "O28": [11.65, 10.66, 0.92], "O43": [0.06, 7.05, 8.91], "Ca109": [0.82, 9.23, -0.71]}}, {"charge": "+1", "unpaired_electrons": 1, "carriers": "on or beside the defect", "formation_energy_in_r2scan_ev": -3.73, "correction_included_in_hse06_ev": 0.65, "bonds_of_the_added_Ca": "O at 2.38, O at 2.40, O at 2.40 Å", "atoms_with_most_spin": [{"atom": "Ca109", "spin": 0.48}], "other_minima": [{"uncorrected_energy_over_this_in_hse06_ev": -0.2, "unpaired_electrons": 1, "carriers": "some trapped elsewhere in the film"}], "unpaired_electrons_tried_in_either_method": [1], "starts": {"HSE06": 2, "r²SCAN": 14}, "largest_force_ev_per_angstrom": 0.027, "relaxed_positions_of_atoms_that_moved_over_0.15_angstrom": {"Ca109": [1.6, 8.57, -0.68]}}, {"charge": "0", "unpaired_electrons": 0, "carriers": "some trapped elsewhere in the film", "lowest_of_the_charges_tried_at_fermi_levels": "above 5.32 eV", "formation_energy_in_r2scan_ev": 0.6, "correction_included_in_hse06_ev": 0.07, "bonds_of_the_added_Ca": "O at 2.08, O at 2.34, O at 2.41, O at 2.65, O at 2.68, O at 2.82 Å", "trapped_pairs": [{"what": "a pair of electrons", "mainly_on": [{"atom": "Si89", "share": 0.6, "from_the_added_atom_angstrom": 3.0, "bonds": "O at 1.70, O at 1.87, O at 1.87 Å"}]}], "other_minima": [{"uncorrected_energy_over_this_in_hse06_ev": 0.17, "unpaired_electrons": 0}, {"uncorrected_energy_over_this_in_hse06_ev": 1.81, "unpaired_electrons": 0, "carriers": "on or beside the defect"}], "unpaired_electrons_tried_in_either_method": [0, 2], "starts": {"HSE06": 3, "r²SCAN": 32}, "largest_force_ev_per_angstrom": 0.02, "relaxed_positions_of_atoms_that_moved_over_0.15_angstrom": {"O6": [11.33, 9.4, 8.05], "O14": [11.42, 0.36, 5.63], "O15": [4.95, 10.17, 8.8], "O16": [7.89, 9.67, -0.4], "O20": [1.99, 11.12, 5.53], "O21": [12.23, 9.68, 3.72], "O24": [3.49, 1.93, 6.32], "O25": [1.06, 8.56, 1.69], "O26": [3.1, 0.11, 8.27], "O27": [7.26, 11.31, 9.24], "O28": [11.6, 10.59, 1.29], "O30": [5.97, 9.07, 3.28], "O32": [7.94, 7.22, 0.58], "O34": [5.33, 1.44, 9.07], "O36": [1.14, 0.75, 3.79], "O37": [10.15, 8.52, 0.15], "O39": [0.4, 1.87, 1.61], "O40": [10.4, 5.07, 9.89], "O43": [-0.04, 7.02, 8.93], "O46": [9.64, 10.45, 9.66], "O52": [2.68, 4.24, 7.17], "O59": [8.32, 9.26, 2.14], "O60": [3.04, 8.83, 7.55], "O66": [10.51, 2.57, 6.84], "O70": [1.15, 1.69, 7.52], "Si73": [2.47, 0.89, 7.02], "Si78": [0.69, 11.18, 4.57], "Si89": [11.43, 9.07, 2.36], "Si93": [8.48, 11.08, -0.88], "Si95": [6.02, -0.01, 8.81], "Si101": [0.86, 0.45, 2.24], "Si105": [8.66, 8.65, 0.65], "Si107": [7.31, 10.01, 3.14], "Si108": [2.96, 3.4, 5.84]}}], "notes_on_the_results": {"warnings": ["HSE06 often shares a hole between two O in silica, as at five of our six sites of Al there, where spin resonance finds it on one."]}}